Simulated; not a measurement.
{"formula": "BiFeO3", "space_group": "Pm", "property": "spontaneous polarisation and its reversal", "method": {"name": "r²SCAN+U (U = 2.5 eV on Fe), with a search for a non-polar structure from which the Berry phase could be followed, at 0 K", "program": "The DFT code, with our own scripts for that search", "known_error": "The error of these figures isn't known, since our tests against measurement counted no such run."}, "notes": ["The search went on to far references, which take a large shear, or a shift of over 1.2 Å for some atom or 0.56 Å as a root mean square.", "Of six far references that were found, DFT was given only the two that a learned potential, PET-OMat, chose after relaxing each itself. No value here is the potential's.", "References were sought only in the cell of the crystal's magnetic order. An antipolar order that needs a larger cell wasn't tried, and could lie far lower, even below the crystal.", "Where a cation has a lone pair, as Pb, Bi and Sn can, r²SCAN can greatly overstate the polar distortion, as it did in PbTiO₃ and Sn₂P₂S₆.", "Spin–orbit coupling, which the path leaves out, may narrow the gap along it, and if it closes the gap the polarisation doesn't hold.", "The remaining notes are on the crystal's structure and ground state.", "In our tests on oxides, the gap in r²SCAN with a U missed measured ones by 0.5 eV on average, and was about as often too wide as too narrow.", "With spin–orbit coupling a gap in r²SCAN+U is usually too narrow, so it needn't be nearer the real one than the gap without.", "r²SCAN+U can choose the wrong magnetic order, or give one to a crystal that really has none."], "caution": "Some of these results are doubtful; see the notes after them.", "structure": {"cell": {"a": 3.835, "b": 3.688, "c": 4.805, "beta": 93.86}, "sites": [["Bi", "1a", 0, 0, 0], ["Fe", "1b", 0.4257, 0.5, 0.5738], ["O", "1a", 0.4217, 0, 0.7187], ["O", "1b", 0.3695, 0.5, 0.1885], ["O", "1b", 0.9283, 0.5, 0.7025]], "relaxed_in": "r²SCAN+U (U = 2.5 eV on Fe)", "starting_structure": "a calculated one from the Alexandria database"}, "values": {"spontaneous_polarisation_μC_per_cm2": null, "switching_barrier_upper_bound_meV_per_atom": null, "polar_well_depth_upper_bound_meV_per_atom": null, "ideal_switching_field_upper_bound_MV_per_cm": null}, "ground_state": {"method": "r²SCAN+U", "program": "dft", "energy_above_hull_meV_per_atom": 9, "magnetic_order": "antiferromagnetic"}, "notes_on_the_results": {"notes": ["Those differ slightly, which adds to the error of any difference between the runs, and can by itself fail a check.", "No firm polarisation or barrier is given. The reference is a non-polar structure halfway to the reversed crystal, but it came out with no gap, or one under 0.15 eV, which in a magnet may be a failing of the calculation. Followed across the little gap that is left, its path gives a polarisation of 156 μC/cm² along [0.41 0 −1] and a barrier of 228 meV per atom, which are too unsure to be given as values. Each atom is taken straight to a nearby place of its kind in the reversed copy, so routes on which a group turns far, and most on which layers slide, aren't tried.", "Relaxed with its symmetry held, the reference has space group Pm-3m, and came out 228 meV per atom above the crystal.", "With its own axes and origin, it has a = 3.906 Å, with Bi at 1a (0, 0, 0), Fe at 1b (0.5, 0.5, 0.5) and O at 3c (0, 0.5, 0.5).", "This reference did relax, but we give no depth for the polar well where a calculation on its route failed or is in doubt.", "A far one, in space group Cmmm, lies 439 meV per atom above the crystal. It gives no polarisation, since its moments aren't the crystal's.", "The remaining notes are on the crystal's structure and ground state.", "Another structure of this formula, a measured one (COD 2102909) in space group R3c, lies 5 meV per atom below the crystal."]}, "run_times": {"this_property": ["r²SCAN+U relaxation, 9 runs (10 atoms, spin-polarised): from 7 s (300 k-points, 2 steps) to 16 s (72 k-points, 10 steps) on 16 vCPUs (AMD EPYC), summing to 1.8 min.", "r²SCAN+U single point with band energies, 6 runs (10 atoms, 300 k-points, spin-polarised): from 10 s (bands at 119 k-points) to 24 s (bands at 483 k-points) on 16 vCPUs (AMD EPYC), summing to 95 s.", "r²SCAN+U single point with band energies, 2 runs (10 atoms, 300 k-points, spin-polarised): 9 s (bands at 14 k-points) and 19 s (bands at 31 k-points) on 4 vCPUs (Intel Xeon).", "r²SCAN+U single point with Berry-phase polarisation (10 atoms, 288 k-points, spin-polarised): 79 s on 4 vCPUs (Intel Xeon).", "r²SCAN+U single point with Berry-phase polarisation (10 atoms, 288 k-points, spin-polarised): 47 s on 16 vCPUs (AMD EPYC).", "r²SCAN+U single point with Berry-phase polarisation, 5 runs (10 atoms, 288 k-points, spin-polarised): 9 to 11 s each on 16 vCPUs (AMD EPYC), summing to 49 s.", "The learned potential PET-OMat, screening of polarisation-switching paths (10 atoms, 6 paths): 27 s on 4 vCPUs (AMD EPYC).", "Together these used 88 vCPU-minutes."]}}